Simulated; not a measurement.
{"subject": "Segregation of Cl to the coincidence interface of Cu(111) with N-terminated wurtzite AlN(000-1)", "series": ["Guests at the coincidence interface of Cu(111) with N-terminated wurtzite AlN(000-1), in which the guest changes", "Cl at the interfaces of Cu (fcc), in which the other material or the faces that meet changes"], "method": "Plane-wave PAW r²SCAN, at a cutoff of 510 eV, with no spin–orbit coupling, zero-point energy or entropy. The periodic cell has 160 sites and one guest for every 0.72 nm² of the interface, 9.1 Å from its images. Its size is fixed, and its second interface, whose atoms are held, is 14.5 Å away across the Cu. The learned potential PET-MAD proposed forms at the interface from 66 starts. r²SCAN relaxed 8 of those forms, mostly the likeliest to be lowest. The perfect crystal, in a cell of 108 sites, was searched likewise. The starts had the guest both on sites and in holes, and an atom that it replaces goes to the perfect crystal. One of the forms at the interface came instead from our search for this guest's hops. A guest beside a vacancy wasn't tried, and a large one may lie lower there. Nor was it tried on the sites of the AlN or inside that, where it may lie lower. Relaxations ran to 0.015 eV/Å, looser than the program's default, on 6 k-points with a Gaussian smearing of 0.25 eV. Each energy is a single point on 34 k-points, at a smearing of 0.15 eV, with a search for lower electronic states, extrapolated to no smearing. In those the program solves a few k-points and interpolates to the rest, which isn't its default, and the search's trials take a coarser mesh. The other cells' meshes are about as dense. The other methods are such single points on r²SCAN's lowest structures, scaled to their own volume of Cu: PBEsol (480 eV, lengths × 0.9964) and RPBE (480 eV, lengths × 1.0269). Neighbours are an element's atoms up to 1.25 times as far as its nearest. A segregation energy is a form's energy less that of the guest's lowest form in the perfect crystal, so a negative one means that the interface binds it. Whether the guest would dissolve or precipitate isn't tested.", "known_errors": "In our tests on 6 cases at interfaces, twice the area moved the lowest segregation energy by 0.04 eV on average (8% of the mean size, and at most 0.11 eV), and the change in the work of separation by 0.07 eV on average (8% of the mean size, and at most 0.18 eV). Harder searches on other potentials found a form over 0.05 eV lower, in the bulk or at the interface, in none of 20 random cases, and on the faces in 4 of 20. None of those tests had a compound wire or SiO2. ", "lab_check": "Too few measurements could be compared to pass or fail our segregation energies at interfaces. Against the only one, a loosely measured enthalpy at Al's interface with Al₂O₃, r²SCAN bound the guest too weakly, by 57% of the measured size.", "clean_interface": {"method": "r²SCAN", "surface_cells_of_wire_and_partner": [13, 9], "angle_between_their_shortest_lattice_vectors_deg": 13.9, "wire_strain_percent": 0, "partner_principal_strains_percent": [-2.2, -2.2], "wire_thickness_A": 14.5, "partner_thickness_A": 10.3, "wire_atoms_in_a_full_layer": 13, "wire_atoms_added_at_the_interface": -3, "wires_outer_layers": [{"atoms": 10, "spacing_from_the_partners_first_layer_A": 1.85}], "pairs_across_the_interface": {"Cu-Al": {"shortest_A": 2.76, "within_3.04_A": {"pairs_per_nm2": 25.0, "mean_A": 2.9}}, "Cu-N": {"shortest_A": 1.92, "within_2.44_A": {"pairs_per_nm2": 16.7, "mean_A": 2.06}}}, "work_of_separation_J_m2": 4.02, "parted_face": "The faces keep the interface's own arrangement or number of atoms, so they aren't both perfect.", "work_of_adhesion_against_a_perfect_face_J_m2": 3.29, "work_of_parting_one_layer_within_the_wire_J_m2": 3.4, "found_by": "learned potentials' searches over translations and the number of the wire's atoms, with the lowest forms relaxed in r²SCAN. The orientation and termination were chosen, and the interface was kept sharp."}, "doubts": ["Some of these results are doubtful; see the notes after them."], "in_the_perfect_crystal": [{"form": "in place of Cu", "r²SCAN": {"site_without_the_guest": {"neighbours": "12 Cu at a mean 2.53 Å", "Voronoi_volume_A3": 11.4}, "guest_to_neighbours_A": {"Cu": [2.61, 2.61, 2.61, 2.61, 2.61, 2.61, 2.61, 2.61, 2.61, 2.62, 2.62, 2.62]}, "guest_Voronoi_volume_A3": 12.6, "largest_move_of_the_host_A": 0.09, "guest_Bader_charge_e": -0.61}}], "at_the_interface": [{"form": "near a site of Cu, whose atom it has pushed into a hole, 1.4 Å from the plane", "such_places_per_nm2": 1.39, "r²SCAN": {"site_without_the_guest": {"neighbours": "3 N at a mean 2.41 Å, 6 Cu at a mean 2.50 Å and 3 Al at a mean 2.88 Å", "Voronoi_volume_A3": 13.0}, "guest_to_the_pushed_atom_A": 5.3, "guest_off_that_site_A": 0.65, "guest_to_neighbours_A": {"Cu": [2.28, 2.28, 2.28, 2.62, 2.62, 2.62], "N": [2.98, 2.98, 2.98]}, "guest_Voronoi_volume_A3": 15.1, "largest_move_of_the_host_but_for_the_pushed_atom_A": 1.09, "guest_Bader_charge_e": -0.54, "segregation_energy_eV": -1.58}}, {"form": "in place of Cu, 2.0 Å from the plane (the tightest site)", "such_places_per_nm2": 1.39, "r²SCAN": {"site_without_the_guest": {"neighbours": "12 Cu at a mean 2.52 Å", "Voronoi_volume_A3": 11.3}, "guest_off_that_site_A": 0.91, "guest_to_neighbours_A": {"Cu": [2.52, 2.56, 2.68, 2.72, 2.75, 2.79, 2.89, 2.94, 2.99], "N": [3.36, 3.41, 3.52]}, "guest_Voronoi_volume_A3": 17.7, "largest_move_of_the_host_A": 1.07, "guest_Bader_charge_e": -0.57, "segregation_energy_eV": -1.47}}, {"form": "in place of Cu, 1.4 Å from the plane", "such_places_per_nm2": 1.39, "r²SCAN": {"site_without_the_guest": {"neighbours": "3 N at a mean 2.41 Å, 6 Cu at a mean 2.50 Å and 3 Al at a mean 2.88 Å", "Voronoi_volume_A3": 13.0}, "guest_off_that_site_A": 0.61, "guest_to_neighbours_A": {"Cu": [2.3, 2.3, 2.3, 2.45, 2.46, 2.46], "N": [2.96, 2.97, 2.97]}, "guest_Voronoi_volume_A3": 14.1, "largest_move_of_the_host_A": 0.24, "guest_Bader_charge_e": -0.55, "segregation_energy_eV": -1.38}}, {"form": "in place of Cu, 2.0 Å from the plane", "such_places_per_nm2": 4.17, "r²SCAN": {"site_without_the_guest": {"neighbours": "11 Cu at a mean 2.52 Å", "Voronoi_volume_A3": 11.9}, "guest_off_that_site_A": 0.96, "guest_to_neighbours_A": {"Cu": [2.37, 2.39, 2.39, 2.44, 2.71, 2.79]}, "guest_Voronoi_volume_A3": 16.1, "largest_move_of_the_host_A": 0.86, "guest_Bader_charge_e": -0.59, "segregation_energy_eV": -1.31}}, {"form": "interstitial, 1.4 Å from the plane", "such_places_per_nm2": 4.17, "r²SCAN": {"nearest_site_of_the_clean_cell_A": 1.57, "guest_to_neighbours_A": {"Cu": [2.23, 2.26, 2.33, 2.38, 2.53, 2.56], "Al": [2.86], "N": [2.86, 2.96, 3.08]}, "guest_Voronoi_volume_A3": 13.5, "largest_move_of_the_host_A": 1.13, "guest_Bader_charge_e": -0.58, "segregation_energy_eV": -1.19}}, {"form": "interstitial, 1.4 Å from the plane", "such_places_per_nm2": 4.17, "r²SCAN": {"nearest_site_of_the_clean_cell_A": 1.35, "guest_to_neighbours_A": {"Cu": [2.18, 2.32, 2.4, 2.41, 2.46], "N": [2.78, 2.94, 3.47], "Al": [2.99, 3.69]}, "guest_Voronoi_volume_A3": 14.4, "largest_move_of_the_host_A": 1.19, "guest_Bader_charge_e": -0.56, "segregation_energy_eV": -1.17}}, {"form": "in place of Cu, 1.0 Å from the plane (the roomiest site)", "such_places_per_nm2": 4.17, "r²SCAN": {"site_without_the_guest": {"neighbours": "1 N at a mean 1.92 Å and 7 Cu at a mean 2.64 Å", "Voronoi_volume_A3": 14.1}, "guest_off_that_site_A": 0.39, "guest_to_neighbours_A": {"Cu": [2.28, 2.29, 2.32], "N": [2.53], "Al": [3.07, 3.43, 3.47]}, "guest_Voronoi_volume_A3": 17.3, "largest_move_of_the_host_A": 0.91, "guest_Bader_charge_e": -0.5, "segregation_energy_eV": -1.12}}], "lowest_form": {"segregation_energy_eV": {"r²SCAN": -1.58, "PBEsol": -1.59, "RPBE": -1.33}, "agreement": "The methods agree on the sign. In r²SCAN, PBEsol and RPBE the interface binds the guest. They span 0.26 eV, or 16% of the largest."}, "cohesion": {"method": "The cell is parted between its two materials by 13 Å of vacuum, with a dipole correction, and relaxed. The change in the work of separation is the guest's energy on the faces less that in its lowest form at the interface (Rice and Wang's measure), so a positive one strengthens it and a negative one embrittles it. This is ideal brittle parting, with no plasticity, and it matters only as far as the guest gathers there. r²SCAN relaxed 16 forms on the faces, all but one from the potential. Places that would also send a loosely bound Cu atom of the face to the perfect crystal aren't counted. The two materials stay joined at the cell's second interface.", "lab_check": "This sort missed its lab check, of the sign of a guest's effect on adhesion. With the guest in the lowest form that counted on either face, r²SCAN (in some cases r²SCAN+rVV10) had the right sign in 12 of 13 cases where it lowers a measured adhesion, and in 6 of 11 where it raises one (3 of 11 before we found values on oxides' faces unsound, and stopped counting them). With the guest kept on the wire's face those were 9 of 13 and 9 of 11. Most of the measurements are loose, and a bare face can be far more reactive than a real one.", "doubts": ["Some of these results are doubtful; see the notes after them."], "with_the_guest_on_the_face_of_the_wire": {"form": "added, 1.5 Å beyond the outermost plane of the face of Cu", "r²SCAN": {"guest_to_neighbours_A": {"Cu": [2.29, 2.38, 2.47]}, "largest_move_of_the_host_A": 0.13, "guest_Bader_charge_e": -0.6, "change_in_work_function_eV": 0.22, "segregation_energy_eV": -4.39}, "change_in_work_of_separation_eV_per_guest": {"r²SCAN": -2.81, "PBEsol": -2.53, "RPBE": -2.56}, "at_this_coverage": {"r²SCAN": {"J_m2": -0.63, "percent_of_the_clean_work": -15.6}}, "agreement": "The methods agree on the sign. In r²SCAN, PBEsol and RPBE it lowers the work of separation of the interface. They span 0.28 eV, or 10% of the largest."}, "with_the_guest_on_the_face_of_the_other_material": {"form": "added, 1.7 Å beyond the outermost plane of the face of AlN", "r²SCAN": {"guest_to_neighbours_A": {"N": [1.77]}, "largest_move_of_the_host_A": 0.19, "guest_Bader_charge_e": -0.03, "change_in_work_function_eV": 0.07, "segregation_energy_eV": -3.02}, "change_in_work_of_separation_eV_per_guest": {"r²SCAN": -1.44, "PBEsol": -1.57, "RPBE": -1.56}, "at_this_coverage": {"r²SCAN": {"J_m2": -0.32, "percent_of_the_clean_work": -8.0}}, "agreement": "The methods agree on the sign. In r²SCAN, PBEsol and RPBE it lowers the work of this parting, which isn't the easiest. They span 0.13 eV, or 8% of the largest."}, "notes_on_the_results": {"doubts": ["In r²SCAN, PBEsol and RPBE, on the faces, the cell without the guest is magnetic, and the guest can change its moments.", "The clean Cu parts more easily within itself, so this isn't where the joint would break, and its own atoms may also gain by staying on the other face.", "So its faces are metastable, and the value of a guest that disturbs them is unsure by up to about 1.5 eV."]}}, "structure": {"about": "The lowest form at the interface, relaxed in r²SCAN, in Å, from the guest outwards. The interface is normal to z.", "cell": [[8.849, 2.19, 0.0], [-6.321, 6.569, 0.0], [0.0, 0.0, 24.717]], "atoms": "Cl 0.00 0.00 0.00; Cu 1.34 0.75 -1.69; Cu -1.32 0.78 -1.69; Cu -0.02 -1.53 -1.69; Cu 0.15 -2.55 0.55; Cu -2.29 1.15 0.55; Cu 2.14 1.41 0.55; N 0.40 -1.75 2.37; N -1.71 0.54 2.37; N 1.32 1.23 2.37; Cu 0.06 2.96 -1.51; Cu -2.59 -1.43 -1.51; Cu 2.53 -1.53 -1.51; Al -1.27 -1.18 2.90; Al 1.67 -0.50 2.90; Al -0.38 1.70 2.90; Cu -2.55 -2.75 0.53; Cu 3.66 -0.83 0.53; Cu -1.11 3.59 0.53; Cu 0.00 1.48 -3.65; Cu 1.28 -0.74 -3.65; Cu -1.28 -0.74 -3.65; Cu -2.49 2.91 -1.48; Cu 3.76 0.70 -1.48; Cu -1.27 -3.61 -1.48; Cu 2.55 2.91 -1.46; Cu -3.80 0.75 -1.46; Cu 1.25 -3.67 -1.46; Cu -4.05 -0.71 0.56; Cu 2.65 -3.14 0.56; Cu 1.40 3.87 0.56; N -2.53 -2.43 2.42; N 3.38 -0.97 2.42; N -0.83 3.42 2.42; Al 0.83 -3.40 3.02; Al -3.35 1.00 3.02; Al 2.54 2.42 3.02; Cu 2.56 1.48 -3.61; Cu 0.00 -2.95 -3.61; Cu -2.56 1.48 -3.61; N -1.26 -1.20 4.85; N 1.69 -0.49 4.85; N -0.40 1.71 4.85; N -4.61 -0.22 2.41; N -3.81 2.69 2.41; Cu -1.27 3.65 -3.56; Cu 3.79 -0.73 -3.56; Cu -2.53 -2.92 -3.56; Cu 2.51 -2.93 -3.57; Cu 1.28 3.64 -3.57; Cu -3.79 -0.72 -3.57; Cu -5.05 1.46 0.68; Cu 5.06 -1.46 -1.46; Al 4.64 0.25 3.00; Al 3.80 -2.67 3.00; Cu 0.00 0.00 -5.67; Al 0.42 -1.69 5.46; Al -1.67 0.50 5.46; Al 1.27 1.21 5.46; N 0.84 -3.41 4.91; N -3.37 0.99 4.91; N 2.55 2.44 4.91; Cu 1.26 -2.19 -5.66; Cu -2.53 0.01 -5.66; Cu 1.27 2.19 -5.66; Cu -1.26 -2.20 -5.66; Cu 2.54 0.01 -5.66; Cu -1.27 2.20 -5.66; Cu -5.06 1.46 -3.56; Al -2.51 -2.42 5.47; Al 3.37 -0.96 5.47; Al -0.83 3.40 5.47; N 3.80 -2.67 4.90; N 4.64 0.25 4.90; Cu 3.79 -2.18 -5.63; Cu -3.80 2.20 -5.64; Al -4.62 -0.24 5.50; Al -3.79 2.69 5.50; N -6.73 1.92 2.41; Cu -5.05 0.00 -5.64; Cu 5.06 0.00 -5.63; N 0.43 -1.69 7.38; N -1.68 0.50 7.38; N 1.27 1.22 7.38; Al 6.75 -1.94 3.00; Cu 0.00 -1.45 -7.70; Cu -1.26 0.74 -7.70; Cu 1.27 0.73 -7.70; Al -1.26 -1.21 7.98; N -2.52 -2.42 7.38; Al 1.69 -0.48 7.98; Al -0.41 1.71 7.98; N 3.38 -0.96 7.38; N -0.84 3.41 7.38; Cu -2.52 -1.46 -7.71; Cu 2.53 -1.45 -7.70; Cu 0.00 2.92 -7.71; N 6.75 -1.94 4.90; Cu 1.26 -3.64 -7.69; Cu -3.78 0.74 -7.69; Cu 2.53 2.92 -7.69; Cu -1.27 -3.65 -7.71; Cu -2.53 2.94 -7.70; Cu 3.81 0.73 -7.71; Al 0.84 -3.39 7.99; Al -3.36 0.98 7.99; Al 2.53 2.43 7.99; N -4.62 -0.23 7.40; Cu 6.32 -2.19 -5.63; N -3.79 2.69 7.40; Cu -6.32 2.18 -5.64; Al -6.74 1.95 5.50; Al 3.80 -2.66 7.97; Al 4.65 0.25 7.97; Cu 5.06 -1.46 -7.72; Cu -1.25 -0.72 -9.76; Cu 1.26 -0.72 -9.76; Cu 0.01 1.46 -9.76; N -1.26 -1.21 9.89; N 1.69 -0.48 9.89; N -0.41 1.71 9.89; Cu 0.00 -2.90 -9.73; Cu -2.51 1.46 -9.73; Cu 2.52 1.46 -9.73; N -6.74 1.95 7.40; Cu -3.79 -0.73 -9.74; Cu 2.54 -2.91 -9.74; Cu 1.26 3.66 -9.74; N 0.84 -3.40 9.90; N -3.36 0.99 9.90; N 2.54 2.43 9.90; Cu -2.53 -2.91 -9.79; Cu 3.79 -0.73 -9.79; Cu -1.25 3.65 -9.79; Al 6.74 -1.94 7.97; Al 0.42 -1.69 10.54; Al -1.67 0.50 10.54; Al 1.27 1.21 10.54; N 3.80 -2.66 9.88; N 4.65 0.25 9.88; Cu -5.05 1.47 -9.70; Al -2.51 -2.43 10.53; Al 3.38 -0.95 10.53; Al -0.85 3.41 10.53; Al -4.61 -0.24 10.52; Al -3.79 2.70 10.52; Cu 0.01 0.01 -11.87; Cu -2.54 0.00 -11.80; Cu 1.29 -2.19 -11.80; Cu 1.27 2.22 -11.80; Cu -1.24 -2.18 -11.85; Cu -1.26 2.18 -11.85; Cu 2.52 0.02 -11.85; N 6.74 -1.95 9.88; Cu -3.78 2.18 -11.74; Al -6.75 1.94 10.52; Cu 3.81 -2.20 -11.89; Cu -5.06 0.02 -11.74; Cu 5.04 0.02 -11.89; Cu -6.30 2.21 -11.74; Cu 6.35 -2.16 -11.89"}, "notes_on_the_results": {"doubts": ["In a form that counts at the interface, the pushed Cu atom lies 5.3 Å from the guest. So they're nearly two separate defects, which may gain more by parting further than was allowed.", "A form that counts at the interface moves three or more of the host's atoms by over 0.6 Å in this narrow cell, so its energy may depend on the coverage. "]}, "run_times": ["relaxations with the learned potential PET-MAD, which propose the guest's sites, 3 runs (108 to 160 atoms): 149 to 561 s each on 16 vCPUs (AMD EPYC).", "r²SCAN relaxation, 22 runs (108 to 161 atoms): 95 to 634 s each on 8 vCPUs (AMD EPYC, AMD EPYC 9755, Intel Xeon).", "r²SCAN single point, with a search for lower electronic states, in the DFT code, 3 runs (108 to 160 atoms): 36 to 134 s each on one H200.", "PBEsol stresses of the perfect crystal, for its lattice, in the DFT code (1 atoms): 4 s on 16 vCPUs (AMD EPYC).", "PBEsol single point, with a search for lower electronic states, in the DFT code, 4 runs (108 to 160 atoms): 22 to 120 s each on one H200.", "RPBE stresses of the perfect crystal, for its lattice, in the DFT code (1 atoms): 5 s on 16 vCPUs (AMD EPYC).", "RPBE single point, with a search for lower electronic states, in the DFT code, 3 runs (108 to 160 atoms): 23 to 138 s each on one H200.", "RPBE single point, with a search for lower electronic states, in the DFT code, 6 runs (108 to 161 atoms): 30 to 128 s each on one H100.", "r²SCAN single point, with a search for lower electronic states, in the DFT code, 6 runs (160 to 161 atoms): 645 to 2,802 s each on 16 vCPUs (AMD EPYC, Intel Xeon).", "r²SCAN single point, with a search for lower electronic states, in the DFT code, 5 runs (160 to 161 atoms): 51 to 150 s each on one H100.", "r²SCAN single point, with a search for lower electronic states, in the DFT code, in which at least one calculation stopped for want of memory (160 atoms): 6,596 s on 16 vCPUs (Intel Xeon).", "r²SCAN single point, with a search for lower electronic states, in the DFT code (160 atoms): 2,174 s on 32 vCPUs (AMD EPYC 9755).", "PBEsol single point, with a search for lower electronic states, in the DFT code, 5 runs (160 to 161 atoms): 29 to 105 s each on one H100.", "r²SCAN relaxation (160 atoms): 32 s on one H200.", "r²SCAN relaxation, 19 runs (159 to 161 atoms): 28 to 72 s each on one H100.", "r²SCAN relaxation, 10 runs (160 to 161 atoms): 722 to 2,313 s each on 16 vCPUs (AMD EPYC, Intel Xeon)."]}